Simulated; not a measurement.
{"material": "Ir(001) on LaScO₃(100) (orthorhombic perovskite structure)", "family": "metal films on oxides and halides", "design": {"metal": "Ir(001)", "substrate": "LaScO3(100)"}, "interface": "Ir(001) on LaScO₃(100) (orthorhombic perovskite structure)", "metal_structure": "fcc", "model": "A clean film on a clean face, at 0 K. It is strained to a common cell with at least six of its atoms to a layer, and never to a smaller one or a multiple of that, even where the two lattices match, so it usually meets the face at many different sites. The work of adhesion is the work to part them, or twice the metal's surface energy if that is less. The contact angle follows from it by the Young–Dupré equation.", "method": "r²SCAN+rVV10 with PAW at 450 eV, in the DFT code. The learned potential PET-MAD searched for the face's reconstruction and the film's placing, and DFT relaxed the lowest that it found, with the ceramic's lower half held and the film's outer layers rigid. There is no dipole correction. Each material's crystal and surface energy, and an insulator's band edges, were calculated once beforehand, and aren't among this design's timed runs.", "check_against_measurements": {"summary": "The work of adhesion was compared with published wetting, mostly read at second hand (Harding 1970, Ogino 1973, Li 1992, Gladkikh 2015, and others). Nearly all is of liquid drops, whose works were divided by 0.78, the median ratio of the liquids' measured tensions to the calculated surface energies. On 46 pairs, changes were 0.73 J/m² off, against 0.84 for predicting none, but changes of substrate alone were no better than predicting none, and Fe, Co and Ni on silica came out about 1 J/m² too low. So the least change is supported only for a change of metal. A single contact angle, fitted to all pairs, does better, at 0.60. Pairs that reacted in the laboratory were left out, though some are allowed here, such as Ti on MgO. The angle was not scored, and the height and the barrier are unchecked. Three pairs that were found later, on Y₂O₃ and BaTiO₃, were missed by 0.4 to 0.6 J/m², and leave those figures nearly as they are. Only 16 of the listed crystals were compared, so the rest are unchecked, as are films of Sb, Bi and compounds.", "properties": {"work of adhesion": {"bar": "missed, with an error in a change of 0.73 J/m² where at most 0.45 was allowed, and 73% of signs right where 80% were needed", "least_change_taken_as_resolved": "0.8 J/m²"}}, "failed": {"a work of adhesion's change between two substrates": "an error in a change of 0.68 J/m², against a bar of 0.45 and 0.60 for predicting no change"}}, "caution": "Some of these results are doubtful; see the notes after them.", "work_of_adhesion_J_per_m2": 2.14, "work_to_part_J_per_m2": 2.14, "work_to_part_before_sides_relax_J_per_m2": 2.8, "work_to_part_by_PET_MAD_J_per_m2": 1.4, "given_back_as_sides_relax_J_per_m2": {"film": 0.09, "ceramic": 0.57}, "contact_angle_degrees": 113, "metal_surface_energy_J_per_m2": 3.55, "ceramic_surface_energy_mean_of_both_faces_J_per_m2": 1.45, "first_layer_above_highest_ceramic_atom_angstrom": 1.58, "first_layer_to_nearest_ceramic_atom": {"Ir–O": {"least_angstrom": 2.0, "mean_angstrom": 2.55, "film_atoms": 6, "film_atoms_near_the_least": 4, "near_means_within_angstrom": 0.35}, "Ir–La": {"least_angstrom": 3.02, "mean_angstrom": 3.34, "film_atoms": 6, "film_atoms_near_the_least": 3, "near_means_within_angstrom": 0.35}, "Ir–Sc": {"least_angstrom": 2.88, "mean_angstrom": 3.2, "film_atoms": 6, "film_atoms_near_the_least": 3, "near_means_within_angstrom": 0.35}}, "in_the_top_angstrom_of_a_cell_of_the_bare_face": "4 O, 1 La and 2 Sc", "area_angstrom2": 45.7, "film_principal_strains": [0.0446, -0.0077], "angle_as_laid_between_film_shortest_in_plane_bond_and_face_shortest_repeat_degrees": 0.0, "k_mesh": [5, 3, 1], "electron_barrier_with_HSE06_edges_eV": 2.66, "ceramic_HSE06_gap_on_its_mesh_eV": 5.86, "barrier_range_over_the_middle_atoms_eV": 0.27, "barrier_definition": "The bulk's HSE06 conduction edge, lined up on the electrostatic potential at the slab's middle atoms, less the slab's r²SCAN+rVV10 Fermi level. The range is the span of those atoms' line-ups. That span is between single sites of a thin, relaxed slab, and isn't the mean's error. In 173 test designs the innermost atoms alone moved the mean by at most about 0.25 eV.", "bulk_HSE06_and_r2SCAN_edges_seconds_on_16_CPUs": 309, "crystals": ["LaScO₃ is indexed in Pnma, with a = 5.776 Å, b = 8.071 Å, c = 5.665 Å, as DFT relaxed it. It started from the Crystallography Open Database's entry 1532823, which PET-MAD relaxed first."], "structure_relaxed_by_PET_MAD": {"cell_angstrom": [[0.0, 5.665, 0.0], [-8.071, 0.0, 0.0], [0.0, 0.0, 28.912]], "elements": ["O", "O", "La", "O", "Sc", "Sc", "O", "La", "O", "O", "O", "O", "La", "O", "Sc", "Sc", "O", "La", "O", "O", "O", "O", "La", "O", "Sc", "Sc", "O", "La", "O", "O", "O", "O", "La", "O", "Sc", "Sc", "O", "La", "O", "O", "Ir", "Ir", "Ir", "Ir", "Ir", "Ir", "Ir", "Ir", "Ir", "Ir", "Ir", "Ir", "Ir", "Ir", "Ir", "Ir", "Ir", "Ir", "Ir", "Ir", "Ir", "Ir", "Ir", "Ir"], "positions_angstrom": [[-4.155, 0.891, 5.501], [-7.952, 0.891, 5.5], [-2.018, 0.109, 6.211], [-6.054, 3.338, 6.114], [-7.97, 2.668, 6.434], [-4.138, 2.668, 6.433], [-2.018, 2.457, 6.499], [-6.055, 5.635, 6.536], [-3.653, 4.466, 7.526], [-0.382, 4.466, 7.526], [-4.447, 1.719, 8.154], [-7.659, 1.718, 8.153], [-2.019, 2.933, 8.971], [-6.054, 5.099, 9.076], [-8.049, 5.636, 9.234], [-4.059, 5.636, 9.233], [-2.018, 0.529, 9.326], [-6.054, 2.774, 9.602], [-3.618, 3.99, 10.446], [-0.418, 3.99, 10.446], [-4.445, 1.158, 10.967], [-7.665, 1.149, 10.986], [-2.008, 5.588, 11.855], [-6.059, 3.332, 12.087], [-0.036, 2.816, 12.173], [-4.003, 2.824, 12.154], [-2.022, 2.259, 12.311], [-6.04, 0.056, 12.398], [-3.569, 4.554, 13.307], [-0.474, 4.494, 13.41], [-4.35, 1.633, 13.875], [-7.787, 1.647, 13.913], [-2.032, 2.853, 14.769], [-6.073, 5.218, 14.713], [0.004, 5.651, 15.16], [-4.041, 5.643, 15.12], [-1.999, 0.55, 15.496], [-6.052, 2.824, 15.106], [-3.947, 3.735, 15.789], [-0.258, 3.816, 16.17], [-7.021, 3.849, 17.796], [-4.338, 3.834, 17.76], [-9.722, 3.798, 17.803], [-7.013, 6.677, 17.769], [-4.412, 6.68, 17.791], [-9.767, 6.625, 17.613], [-8.403, 5.302, 19.624], [-5.695, 5.219, 19.598], [-2.993, 5.248, 19.588], [-8.41, 2.346, 19.587], [-5.696, 2.482, 19.618], [-2.99, 2.407, 19.581], [-7.044, 3.84, 21.494], [-4.354, 3.84, 21.494], [-9.735, 3.84, 21.494], [-7.044, 6.673, 21.494], [-4.354, 6.673, 21.494], [-9.735, 6.673, 21.494], [-8.39, 5.256, 23.412], [-5.699, 5.256, 23.412], [-3.009, 5.256, 23.412], [-8.39, 2.424, 23.412], [-5.699, 2.424, 23.412], [-3.009, 2.424, 23.412]]}, "structure_relaxed_by_DFT": {"cell_angstrom": [[0.0, 5.665, 0.0], [-8.071, 0.0, 0.0], [0.0, 0.0, 28.912]], "elements": ["O", "O", "La", "O", "Sc", "Sc", "O", "La", "O", "O", "O", "O", "La", "O", "Sc", "Sc", "O", "La", "O", "O", "O", "O", "La", "O", "Sc", "Sc", "O", "La", "O", "O", "O", "O", "La", "O", "Sc", "Sc", "O", "La", "O", "O", "Ir", "Ir", "Ir", "Ir", "Ir", "Ir", "Ir", "Ir", "Ir", "Ir", "Ir", "Ir", "Ir", "Ir", "Ir", "Ir", "Ir", "Ir", "Ir", "Ir", "Ir", "Ir", "Ir", "Ir"], "positions_angstrom": [[-4.155, 0.891, 5.501], [-7.952, 0.891, 5.5], [-2.018, 0.109, 6.211], [-6.054, 3.338, 6.114], [-7.97, 2.668, 6.434], [-4.138, 2.668, 6.433], [-2.018, 2.457, 6.499], [-6.055, 5.635, 6.536], [-3.653, 4.466, 7.526], [-0.382, 4.466, 7.526], [-4.447, 1.719, 8.154], [-7.659, 1.718, 8.153], [-2.019, 2.933, 8.971], [-6.054, 5.099, 9.076], [-8.049, 5.636, 9.234], [-4.059, 5.636, 9.233], [-2.018, 0.529, 9.326], [-6.054, 2.774, 9.602], [-3.618, 3.99, 10.446], [-0.418, 3.99, 10.446], [-4.44, 1.159, 10.966], [-7.671, 1.149, 10.98], [-2.009, 5.598, 11.857], [-6.059, 3.32, 12.099], [-0.041, 2.818, 12.167], [-3.999, 2.829, 12.154], [-2.022, 2.271, 12.284], [-6.039, 0.051, 12.386], [-3.578, 4.551, 13.298], [-0.461, 4.49, 13.396], [-4.329, 1.644, 13.869], [-7.814, 1.646, 13.897], [-2.034, 2.86, 14.763], [-6.07, 5.23, 14.692], [0.01, 5.655, 15.138], [-4.04, 5.657, 15.112], [-1.994, 0.542, 15.464], [-6.061, 2.84, 15.063], [-3.971, 3.752, 15.767], [-0.283, 3.832, 16.149], [-7.009, 3.822, 17.754], [-4.332, 3.802, 17.736], [-9.737, 3.802, 17.778], [-7.028, 6.656, 17.746], [-4.401, 6.66, 17.782], [-9.769, 6.634, 17.6], [-8.407, 5.287, 19.576], [-5.705, 5.201, 19.542], [-2.994, 5.232, 19.54], [-8.414, 2.327, 19.539], [-5.709, 2.46, 19.561], [-2.991, 2.39, 19.537], [-7.048, 3.821, 21.449], [-4.357, 3.821, 21.449], [-9.738, 3.821, 21.449], [-7.048, 6.653, 21.449], [-4.357, 6.653, 21.449], [-9.738, 6.653, 21.449], [-8.393, 5.237, 23.366], [-5.703, 5.237, 23.366], [-3.012, 5.237, 23.366], [-8.393, 2.405, 23.366], [-5.703, 2.405, 23.366], [-3.012, 2.405, 23.366]]}, "notes_on_the_results": {"warnings": ["The ceramic's top, from which the height is taken, is at its highest O, and 0.23 Å above the bare face's. Of the atoms in its outer 1 Å, 2 of 3 O have risen by 0.16 to 0.23 Å, 2 of 2 Sc have risen by 0.13 to 0.15 Å, 1 of 3 O has sunk by 0.15 Å and 1 of 1 La has sunk by 0.14 Å."]}, "run_times": ["search of a film's placings with PET-MAD (64 atoms): 47 s on 16 vCPUs (AMD EPYC).", "r²SCAN+rVV10 relaxation of a slab, 5 runs (24 to 64 atoms): 26 to 225 s each on 16 vCPUs (AMD EPYC).", "r²SCAN+rVV10 levels of a slab (64 atoms): 62 s on 16 vCPUs (AMD EPYC)."]}